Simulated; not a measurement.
{"formula": "PrAlO3", "space_group": "Pm-3m", "property": "relaxed structure and formation energy", "method": {"name": "r²SCAN", "program": "our DFT code", "known_error": "On compounds of trivalent lanthanides with 4f in the core in our tests, it missed measured volumes by 1.5% and five formation enthalpies by 0.1 eV per atom on average. Its competing phases and elements may have used any of our builds. Put on one zero, their energies agreed within 0.13 meV per atom in nine of ten, but about one magnetic run in fifty ended in another state."}, "notes": ["A learned potential took the relaxation's first steps, and DFT finished it. No distortion of lower symmetry was looked for, except any that an order of spins or orbitals brings, so the crystal may be unstable against one.", "The hull is built from a list of measured and predicted phases of these elements, in the same method. Most of those were relaxed by a learned potential and then loosely by DFT, which in a few left the potential's cell as it was.", "The formation energy is relative to double hcp Pr, fcc Al and O₂ molecules.", "A real form can lie above another if it is made at high pressure or temperature. DFT can also misrank two forms, as r²SCAN puts rutile above anatase, and hcp Co above bcc.", "Pr is calculated as trivalent, with its 4f electrons held in the core, so their moment and levels are left out. Its PAW file is pslibrary's, regenerated with an added f projector that was set by agreement with VASP.", "Holding 4f in the core leaves false steps in formation energy from one lanthanide to the next. In our tests against measurement, and relative to La₂O₃, the sesquioxides in plain r²SCAN are bound too weakly by 0.4 eV for each Pr, 0.25 for Nd and 0.1 for Sm, and too strongly by up to 0.1 for Tb to Er and 0.2 for Tm. Gd's and Lu's, with 4f in the valence, are 0.15 and 0.2 too weak on that scale. The steps are smaller in alloys. The energy above the hull mostly cancels these steps. A frozen 4f shell overstates the lanthanides' contraction. In our r²SCAN tests against measured cells, insulators' volumes were typically 2% too large with Pr or Nd and 1 to 2% too small with Dy to Tm, against 0.5% too large with Y, La or Lu. Pr's filled 4f level can really lie above the anions' bands, and narrow the gap greatly. Pr₂O₃'s measured optical gap is 3.9 eV (quoted by Boust et al., arXiv:2110.00400), while in our test HSE06 gave 5.3 with Pr's 4f shell frozen.", "The gap in r²SCAN is usually too narrow, unless a real 4f level lies inside it."], "values": {"formation_energy_eV_per_atom": -3.544, "energy_above_hull_meV_per_atom": 12, "band_gap_eV": 3.39, "gap_is_direct": false, "least_direct_gap_eV": 3.78, "density_g_per_cm3": 6.72, "volume_Å3_per_atom": 10.67, "magnetic_order_without_4f_moments": "none", "dimensions_of_bonding": 3, "is_polar": false, "nearest_neighbours_Å": {"Al–O": 1.88, "Pr–O": 2.66}, "neighbours": {"Pr": "12 O at 2.66 Å [PrO₁₂ cuboctahedron]", "Al": "6 O at 1.88 Å [AlO₆ octahedron]", "O": "2 Al at 1.88 Å (180° apart) and 4 Pr at 2.66 Å"}, "shortest_distances_of_other_pairs_Å": {"Pr–Al": 3.26, "Pr–Pr": 3.76, "Al–Al": 3.76}, "lowest_mixture_of_other_formulas": [{"formula": "Pr3AlO6", "space_group": "Cmc2_1", "share_of_atoms": 0.667, "formation_energy_eV_per_atom": -3.531, "structure_is_by_analogy": true}, {"formula": "Al2O3", "space_group": "R-3c", "share_of_atoms": 0.333, "formation_energy_eV_per_atom": -3.308, "structure_is_from": "the Materials Project"}], "energy_above_that_mixture_meV_per_atom": -87}, "measured": ["Measured on PrAlO3 (R-3c): volume 10.78 Å³/atom (diffraction)."], "structure": {"cell": {"a": 3.765}, "sites": [["Pr", "1a", 0, 0, 0], ["Al", "1b", 0.5, 0.5, 0.5], ["O", "3c", 0, 0.5, 0.5]], "relaxed_in": "r²SCAN", "before_relaxation": {"source": "a calculated one from the Materials Project", "space_group": "Pm-3m", "cell": {"a": 3.759}, "sites": [["Pr", "1a", 0, 0, 0], ["Al", "1b", 0.5, 0.5, 0.5], ["O", "3c", 0, 0.5, 0.5]]}}, "notes_on_the_results": {"notes": ["Through its 12 O, Pr shares faces with 6 Pr and 8 Al, and corners with 12 Pr. Through its 6 O, Al shares faces with 8 Pr, and corners with 6 Al (Al–O–Al 180°).", "The crystal lies 12 meV per atom above another structure of this formula, one from the Materials Project in space group R-3c. That structure has a formation energy of −3.555 eV per atom and 10.7 Å³ per atom, and is listed with 10 atoms in its primitive cell. On its own mesh of k-points, that structure's gap is 4.5 eV in r²SCAN. The Materials Project or the COD lists a sample in that space group.", "The relaxed crystal is itself among the listed phases, one from the Materials Project, and the Materials Project or the COD lists a sample in its space group.", "No moments survive from a start with parallel spins.", "The band gap is indirect, from R to Γ. The least direct gap lies at Γ."]}, "run_times": {"relaxation_and_ground_state": ["The learned potential PET-OMat, first guess at the structure, which DFT may not use (5 atoms): 12 s on 4 vCPUs (AMD EPYC).", "Our DFT code, r²SCAN single point, 2 runs (5 atoms): 6 s (256 k-points, spin-polarised) and 7 s (686 k-points) on 4 vCPUs (AMD EPYC).", "Our DFT code, r²SCAN relaxation (5 atoms, 256 k-points, 5 steps): 7 s on 4 vCPUs (AMD EPYC).", "Our DFT code, r²SCAN single point with band energies, 3 runs (5 atoms, 256 k-points): from 5 s (bands at 72 k-points) to 5 s (bands at 10 k-points) on 4 vCPUs (AMD EPYC), summing to 15 s.", "Together these used 3.1 vCPU-minutes."]}}